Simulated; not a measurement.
{"material": "amorphous B₆₂Si₂₂Zn₁₆ oxide", "family": "silicate glasses and oxynitrides", "design": {"base": "B", "second": "Zn", "second_percent": 16, "third": "Si", "third_percent": 22, "fourth": null, "fourth_percent": 0, "nitrogen": 0}, "nominal_atomic_percent": {"B": 24.51, "O": 60.47, "Si": 8.7, "Zn": 6.32}, "method": "One cell of this glass, which learned potentials quenched from the melt and DFT then relaxed. One cell's values scatter about the glass's. Springs kept the hot anions from pairing. So fast a quench leaves more disorder than a real glass has, and the composition may really crystallise or unmix. VASP then calculated the cells in r²SCAN+rVV10 at one k-point, without spin. A cell counts as relaxed if no force is over 0.15 eV/Å. A learned potential proposes how the ions follow a strain or a field, and directions in which it slides are pinned. That can leave one cell's modulus a fifth too high. The moduli are Voigt's averages, an upper bound. Neighbours are counted within 1.32 times the cation's usual distance to its three nearest anions, and their means are over the cations. The mean bond length averages each kind of bond's median. The formation energy is from the elements' crystals and molecules, whose runs had their own cutoff and k-meshes, with no correction. The electrons' responses are plain r²SCAN's. The spectrum is of independent electrons on a finer mesh, with the empty bands raised by HSE06's shift. Tauc's line is fitted where α is 30,000 to 200,000 per cm, and no gap is given where it ends well below the cells' lowest transitions. The index is at 633 nm, from ε∞ in a finite field, with that spectrum's dispersion.", "check_against_measurements": {"summary": "Against measurements on dense films and bulk glasses of oxides and oxynitrides, this method's mean error, and its root-mean-square error in a change, were: density 1% low and 5% (45 cases); Young's modulus 18% low and 21% (29 cases); index 1% high and 3% (34 cases); dielectric constant κ 3% low and 37% (76 cases); Tauc gap 13% low and 23% (31 cases, and 1 with no value). Over amorphous materials of all sorts, they were 1% high and 2% for 50 bond lengths, and 1% high and 13% for 53 coordination numbers. No formation energy or thermal conductivity was compared.", "properties": {"density": {"bar": "met", "least_change_taken_as_resolved": "12%"}, "Young's modulus": {"bar": "missed, with an error in a change of 21% (23% among films), against a bar of 11% and 64% for predicting no change", "least_change_taken_as_resolved": "26%"}, "refractive index": {"bar": "missed, with an error in a change of 4.1% among films, against a bar of 3.5% and 19% for predicting no change", "least_change_taken_as_resolved": "7%"}, "dielectric constant κ": {"bar": "missed, with an error in a change of 37% (45% among films), against a bar of 15% and 90% for predicting no change", "least_change_taken_as_resolved": "57%"}, "Tauc gap": {"bar": "missed, with an error in a change of 23%, against a bar of 9% and 39% for predicting no change", "least_change_taken_as_resolved": "26%"}, "mean bond length": {"bar": "missed, with an error in a change of 2.7% among films, against a bar of 2% and 22% for predicting no change", "least_change_taken_as_resolved": "4%"}, "mean coordination number": {"bar": "missed, with an error in a change of 13% (15% among films), against a bar of 10% and 69% for predicting no change", "least_change_taken_as_resolved": "17%"}}}, "atoms_in_the_cell": {"B": 24, "O": 60, "Si": 9, "Zn": 6}, "density_g_per_cm3": 2.346, "youngs_modulus_gpa": 29.646, "mean_coordination": 3.333, "mean_bond_length_angstrom": 1.532, "formation_energy_ev_per_atom": -2.472, "bulk_modulus_gpa": 21.896, "shear_modulus_gpa": 11.632, "failures": [], "structure_from_the_learned_potential": {"cubic_cell_side_angstrom": 11.044, "positions_angstrom": {"B": [[2.725, 3.712, 1.665], [6.7, 5.316, 4.104], [7.841, 8.757, 7.111], [4.455, 0.728, 1.663], [4.589, 4.162, 9.293], [4.263, 2.537, 0.015], [10.218, 3.152, 10.717], [9.21, 2.079, 1.649], [5.406, 8.533, 9.42], [1.78, 7.058, 7.271], [1.059, 7.21, 3.419], [10.45, 0.475, 5.726], [6.799, 6.553, 9.109], [0.725, 2.199, 4.643], [3.483, 9.621, 10.472], [10.963, 9.251, 10.943], [8.645, 5.82, 2.719], [3.03, 2.452, 5.61], [0.921, 7.263, 9.67], [3.171, 10.713, 8.362], [4.678, 5.511, 0.394], [0.441, 9.067, 2.305], [2.429, 10.398, 1.572], [8.688, 2.027, 6.606]], "O": [[8.909, 0.941, 0.983], [10.769, 8.765, 1.16], [8.422, 5.575, 1.405], [1.587, 8.238, 6.66], [4.139, 8.523, 9.926], [10.091, 3.018, 1.082], [8.789, 2.439, 2.863], [0.27, 8.363, 3.487], [0.368, 8.463, 9.901], [6.952, 4.022, 3.734], [10.126, 1.992, 9.984], [7.346, 9.798, 3.512], [4.935, 1.598, 0.723], [3.21, 3.848, 5.718], [1.37, 6.327, 4.345], [1.573, 4.612, 1.459], [7.582, 3.885, 10.606], [6.235, 9.588, 9.666], [9.796, 5.601, 3.302], [5.283, 10.447, 5.01], [1.79, 1.931, 5.492], [7.259, 10.028, 7.193], [1.9, 10.51, 7.908], [2.902, 9.47, 0.648], [1.459, 6.426, 10.607], [5.306, 0.012, 2.422], [4.723, 2.904, 9.808], [10.46, 4.358, 10.221], [5.81, 5.72, 5.006], [2.711, 10.291, 5.441], [1.309, 10.139, 2.285], [4.088, 1.624, 5.706], [0.714, 3.32, 3.916], [4.239, 10.801, 7.51], [5.841, 7.459, 8.653], [8.483, 2.796, 5.465], [9.443, 0.855, 6.545], [3.131, 3.178, 0.459], [2.758, 6.174, 6.904], [6.765, 1.349, 4.095], [7.196, 6.567, 10.4], [5.816, 5.228, 1.063], [10.694, 10.542, 10.622], [3.345, 10.755, 9.732], [10.786, 1.249, 4.638], [4.519, 5.271, 10.086], [3.672, 6.126, 1.054], [0.978, 6.711, 8.389], [8.357, 0.01, 9.605], [4.542, 4.383, 7.932], [3.095, 0.517, 1.781], [7.718, 7.843, 6.13], [1.998, 3.84, 8.026], [0.063, 10.34, 6.014], [3.275, 3.644, 2.844], [8.405, 8.522, 8.385], [7.528, 6.321, 3.497], [1.623, 7.177, 2.122], [7.211, 5.608, 8.213], [8.192, 2.378, 7.775]], "Si": [[7.289, 5.241, 0.326], [7.586, 9.915, 8.817], [7.719, 2.631, 4.067], [4.086, 11.039, 5.883], [1.52, 9.844, 6.453], [3.106, 4.601, 7.187], [2.066, 6.129, 1.035], [9.52, 0.594, 10.544], [6.232, 10.9, 3.75]], "Zn": [[7.51, 8.155, 4.253], [2.248, 4.694, 4.09], [0.781, 4.571, 9.09], [6.59, 6.228, 6.567], [7.754, 3.794, 8.771], [10.786, 4.218, 2.551]]}}, "structure_relaxed_by_dft": {"cubic_cell_side_angstrom": 10.969, "positions_angstrom": {"B": [[2.761, 3.68, 1.666], [6.6, 5.339, 4.07], [7.8, 8.678, 7.084], [4.453, 0.654, 1.578], [4.639, 4.177, 9.213], [4.32, 2.529, 10.964], [10.103, 3.184, 10.613], [9.142, 2.135, 1.656], [5.321, 8.391, 9.307], [1.766, 7.012, 7.215], [1.017, 7.159, 3.462], [10.319, 0.465, 5.673], [6.829, 6.486, 9.019], [0.704, 2.195, 4.615], [3.424, 9.467, 10.371], [10.858, 9.214, 10.877], [8.617, 5.83, 2.751], [3.013, 2.409, 5.589], [0.898, 7.233, 9.615], [3.168, 10.609, 8.288], [4.686, 5.527, 0.402], [0.399, 9.0, 2.314], [2.405, 10.277, 1.536], [8.478, 1.931, 6.573]], "O": [[8.813, 0.986, 1.019], [10.654, 8.711, 1.166], [8.429, 5.614, 1.423], [1.56, 8.189, 6.615], [4.042, 8.361, 9.785], [10.046, 3.043, 1.06], [8.744, 2.542, 2.866], [0.212, 8.304, 3.502], [0.363, 8.444, 9.829], [6.836, 4.046, 3.693], [9.964, 2.015, 9.894], [7.401, 9.766, 3.461], [4.968, 1.559, 0.689], [3.187, 3.808, 5.698], [1.358, 6.29, 4.395], [1.591, 4.559, 1.445], [7.587, 3.863, 10.596], [6.129, 9.45, 9.61], [9.757, 5.596, 3.356], [5.297, 10.36, 4.924], [1.772, 1.887, 5.452], [7.171, 9.937, 7.159], [1.893, 10.478, 7.817], [2.847, 9.316, 0.626], [1.415, 6.394, 10.561], [5.264, 10.832, 2.315], [4.784, 2.915, 9.719], [10.344, 4.375, 10.076], [5.696, 5.76, 4.957], [2.721, 10.191, 5.366], [1.306, 10.042, 2.289], [4.079, 1.588, 5.691], [0.726, 3.318, 3.89], [4.252, 10.645, 7.446], [5.814, 7.337, 8.54], [8.275, 2.738, 5.455], [9.279, 0.784, 6.482], [3.205, 3.187, 0.455], [2.757, 6.136, 6.863], [6.637, 1.38, 3.886], [7.217, 6.544, 10.312], [5.824, 5.262, 1.083], [10.589, 10.51, 10.578], [3.322, 10.624, 9.663], [10.647, 1.293, 4.622], [4.554, 5.274, 10.019], [3.657, 6.128, 1.045], [0.967, 6.656, 8.339], [8.218, 10.967, 9.612], [4.621, 4.417, 7.845], [3.086, 0.477, 1.668], [7.693, 7.759, 6.107], [2.119, 3.807, 8.085], [0.05, 10.276, 5.935], [3.302, 3.615, 2.853], [8.359, 8.466, 8.372], [7.481, 6.324, 3.5], [1.575, 7.102, 2.159], [7.264, 5.536, 8.14], [7.943, 2.23, 7.744]], "Si": [[7.301, 5.248, 0.35], [7.481, 9.836, 8.786], [7.592, 2.653, 4.01], [4.105, 10.921, 5.824], [1.508, 9.788, 6.376], [3.151, 4.577, 7.155], [2.054, 6.094, 1.049], [9.397, 0.619, 10.497], [6.212, 10.806, 3.635]], "Zn": [[7.508, 8.145, 4.258], [2.258, 4.679, 4.081], [0.826, 4.587, 9.04], [6.497, 6.157, 6.545], [7.71, 3.698, 8.75], [10.724, 4.225, 2.532]]}}, "run_times": ["melt and quench on the learned potential PET-MAD-S 1.6 (with VASP's single points, to correct its pressure), 6 runs (96 to 99 atoms): 7,141 to 9,021 s each on 4 vCPUs (AMD EPYC).", "r²SCAN+rVV10 relaxation in VASP, 6 runs (96 to 99 atoms): 700 to 3,146 s each on 16 vCPUs (AMD EPYC, Intel Xeon).", "r²SCAN response to a field in VASP, 4 runs (96 to 99 atoms): 812 to 2,421 s each on 16 vCPUs (AMD EPYC, Intel Xeon).", "r²SCAN+rVV10 force constants in VASP, 4 runs (96 to 99 atoms): 935 to 1,697 s each on 16 vCPUs (AMD EPYC).", "r²SCAN+rVV10 elastic constants in VASP, 6 runs (96 to 99 atoms): 1,336 to 2,747 s each on 16 vCPUs (AMD EPYC, Intel Xeon).", "HSE06 levels in VASP, 4 runs (96 to 99 atoms): 161 to 265 s each on 16 vCPUs (AMD EPYC).", "r²SCAN optical spectrum in VASP, 4 runs (96 to 99 atoms): 390 to 1,225 s each on 16 vCPUs (AMD EPYC, Intel Xeon).", "r²SCAN response to a field in VASP (again, by damped steps, as the Born charges had missed their sum rule), 2 runs (96 to 99 atoms): 724 to 2,325 s each on 16 vCPUs (AMD EPYC, Intel Xeon)."]}